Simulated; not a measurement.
{"formula": "PaIBr6", "space_group": "C2/m", "property": "effective masses", "method": {"name": "r²SCAN+rVV10 without spin–orbit coupling or phonons, as the bare bands' conductivity masses, averaged over each edge's carriers at 300 K", "program": "The DFT code and BoltzTraP2 26.3.1"}, "notes": ["A carrier's mass is the harmonic mean over directions.", "The distance to the next band is the least at one k-point, among the states within 0.1 eV of the edge.", "Values are capped at 50 mₑ. A heavier mass is only rough, and the interpolation's noise can make it far too light.", "In reality an actinide's 5f bands are much changed by spin–orbit coupling and by correlation, which are left out, so the figures for any edge that is made of them are only a rough guide.", "Coordinates of k are in the reciprocal axes of the conventional cell.", "The remaining notes are on the crystal's structure and ground state.", "Few compounds of Pa have been made, so a missing competing phase is likelier than usual.", "Where empty 5f levels set the gap, that in r²SCAN+rVV10 can be far narrower than a hybrid functional's, and we haven't tested it against measurement.", "With spin–orbit coupling a gap in r²SCAN+rVV10 is usually too narrow, so it needn't be nearer the real one than the gap without."], "caution": "Some of these results are doubtful; see the notes after them.", "values": {"electron_mass_mₑ": 1.5, "electron_masses_by_direction_mₑ": {"normal to the ab plane": 0.55, "along a": 6.4, "along b": "over 50"}, "electron_density_of_states_mass_mₑ": 5.4, "effective_density_of_conduction_states_at_300_K_per_cm3": 3.2e+20, "conduction_bottom_at": "near k = (0.61, 0, −0.53)", "distance_to_the_next_conduction_band_eV": 0.13, "hole_mass_mₑ": 4.8, "hole_masses_by_direction_mₑ": {"along b": 3.3, "at 5° from the normal to the ab plane": 3.8, "at 5° from a": 16}, "hole_density_of_states_mass_mₑ": 7.8, "effective_density_of_valence_states_at_300_K_per_cm3": 5.5e+20, "valence_top_at": "near k = (0.61, 0, −0.53)", "distance_to_the_next_valence_band_eV": 0.02}, "structure": {"cell": {"a": 6.973, "b": 11.358, "c": 8.564, "beta": 110.77}, "sites": [["Pa", "2a", 0, 0, 0], ["I", "2d", 0, 0.5, 0.5], ["Br", "4i", 0.4329, 0, 0.1689], ["Br", "8j", 0.0459, 0.1639, 0.7938]], "relaxed_in": "r²SCAN+rVV10", "starting_structure": "a calculated one from the Alexandria database"}, "ground_state": {"method": "r²SCAN+rVV10", "program": "dft", "energy_above_hull_meV_per_atom": 38, "magnetic_order": "none"}, "notes_on_the_results": {"notes": ["Electrons, whose edge lies at a point near k = (0.61, 0, −0.53): 0.55 mₑ normal to the ab plane, 6.39 along a and 200 along b, with a harmonic mean of 1.51. Their density-of-states mass, with all bands and valleys, is 5.45 mₑ. At the edge's own wavevector, the next band lies 0.24 eV higher. Among the states within 0.1 eV of the edge, that vertical distance falls to about 0.13 eV."], "on_the_method": {"known_error": "We have no test on bands as narrow as its holes', whose masses depend strongly on the functional, and whose real carriers often hop as small polarons."}}, "run_times": {"this_property": ["r²SCAN+rVV10 single point with band energies, 5 runs (8 atoms, 32 k-points): from 15 s (bands at 260 k-points) to 23 s (bands at 320 k-points) on 16 vCPUs (Intel Xeon), summing to 98 s.", "r²SCAN+rVV10 single point with band energies (8 atoms, 32 k-points, bands at 2 k-points): 12 s on 4 vCPUs (Intel Xeon).", "BoltzTraP2, band interpolation and Boltzmann transport (8 atoms, 7 bands, 562 irreducible k-points): 6 s on 4 vCPUs (Intel Xeon).", "Together these used 27 vCPU-minutes."]}}